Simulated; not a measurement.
{"material": "amorphous SiO₂/largely crystalline HfO₂ with an oxide layer of 75% Li and 25% Al", "family": "dipole layers between amorphous silica and largely crystalline hafnia", "design": {"dopant": "Al", "codopant": "Li", "share": 75}, "added_cations_1e14_per_cm2": {"Al": 1.81, "Li": 5.44}, "method": "Learned potentials made this structure. NEP89 quenched the two films, and PET-MAD relaxed them, and then, with every mass set to 25 u, melted the middle of the stack at 5000 K, held it at 3200 K for 4.5 ps, cooled it to 1400 K in 9 ps and then to 100 K, and relaxed it. r²SCAN at 500 eV (PAW, Γ point, dipole correction) then relaxed it for up to 12 steps, towards 0.12 eV/Å. Atoms tagged 0 stayed where the potentials put them, and those tagged 2 moved as one body. The undoped stacks' and crystalline oxides' values were calculated beforehand in the DFT code, with the same PAW files. A threshold shift is the vacuum step of a blank, which is the same stack with a layer of HfO₂, less this stack's.", "check_against_measurements": "This method missed its check: for six elements, differences between mean shifts were 0.32 V off, where 0.25 was allowed and predicting no change gives 0.44. That supports a large change's direction, and not its size. The other quantities are unchecked. Measured with Al alone, in other stacks: +40 mV for each 10¹⁴/cm² (Suarez-Segovia et al., IEEE Electron Device Letters), and +0.12 V for 0.56 nm of its oxide (Zheng et al., IEEE Transactions on Electron Devices, 2022). No measured shift was compared for Li.", "limits": "There is no silicon channel, gate metal or fixed charge, and the layer was put at the interface by hand. The potentials have no explicit long-range electrostatics. PET-MAD's energies favour large dipoles more than r²SCAN's do, so it probably exaggerates differences between layers. The slab's free faces can set its gap. The melt's height is fixed by an assumed volume for each oxide, which the added thickness mostly repeats.", "note": "This is one small glass. Its step scatters from glass to glass by 0.6 to 1.2 V, depending on the layer, so only the mean of many is a prediction. A state's shares are as the DFT code divides it among the atoms, and another division would give other shares.", "zero_of_the_shifts": "The blank only adds HfO₂ to HfO₂, which should shift nothing, yet its vacuum step lies 0.26 ± 0.05 V from that of the stack with no layer, for an unknown cause. So the zero of these shifts is unsure by about that much, and those from the blank were mostly more negative than the measured ones.", "threshold_shift_of_all_cells_V": {"mean": -0.633, "standard_error": 0.081, "cells": 126, "mean_from_the_stack_with_no_layer": -0.372}, "r2SCAN": {"vacuum_step_hafnia_less_silica_eV": -1.844, "slab_gap_eV": 3.064, "highest_filled_state_shares": {"Si": 0.05, "O": 0.93, "Hf": 0.0, "Li": 0.02, "Al": 0.0}, "lowest_empty_state_shares": {"Si": 0.0, "O": 0.43, "Hf": 0.55, "Li": 0.02, "Al": 0.0}, "threshold_shift_V": -0.558, "largest_force_left_eV_per_angstrom": 0.08, "dopants": {"Al": {"effective_coordination_number": 3.93, "oxygen_bond_angstrom": 1.741, "share_of_its_oxygens_on_Si": 0.62, "share_of_its_oxygens_on_Hf": 0.38}, "Li": {"effective_coordination_number": 2.71, "oxygen_bond_angstrom": 1.933, "share_of_its_oxygens_on_Si": 0.73, "share_of_its_oxygens_on_Hf": 0.6}}, "Si_O_Si_bridges": 41, "oxygens_on_one_Si": 14, "O_O_bonds": 0}, "structure_from_the_learned_potentials": {"cell_angstrom": [10.5, 10.5, 28.0], "elements": "Si O O O O O Si Si Si O O Si O O O O Si O Si O O Si Si O O O Si O O Si O O Si Si O Si O Si O O Si Si Si O O O O O Si O O O O O O O O O Si O O O Si O Si O Si O O O Si O Hf Hf Hf O O O O O O O O O O O O Hf Hf Hf O O Hf Hf Hf O Hf Hf O Hf Hf O O O O O Hf O O O Hf Hf O Hf O O O Hf O Hf O O O O O O O O Hf O O O O O O Hf Hf Hf O Hf O O O O O O O Li O O Li Li Al Li Al Li O Li", "tags": "11100010111010010101100000010100011110001100100101010010101101101001010122221122211221111112112221212121112211112111221221111222221221212221112211111111111111", "positions_angstrom": [[9.714, 6.055, 11.162], [9.337, 5.201, 12.511], [4.31, 0.065, 13.069], [1.648, 9.165, 5.786], [3.771, 7.743, 5.408], [7.476, 1.032, 6.049], [0.42, 1.85, 14.285], [8.667, 5.42, 8.462], [5.588, 7.22, 13.946], [0.502, 1.354, 12.736], [6.359, 3.928, 10.998], [5.131, 8.196, 6.195], [0.371, 9.278, 12.051], [7.151, 5.95, 8.342], [3.136, 3.356, 7.351], [5.613, 8.747, 14.478], [9.757, 3.975, 6.44], [9.004, 5.138, 10.009], [4.71, 3.02, 7.323], [4.892, 10.092, 10.438], [2.04, 4.428, 9.479], [0.182, 9.459, 6.402], [2.316, 7.725, 6.104], [6.136, 0.165, 8.071], [9.752, 8.157, 6.065], [8.655, 4.036, 7.628], [6.038, 0.501, 6.512], [2.456, 0.272, 11.251], [9.465, 2.635, 5.635], [2.206, 5.728, 10.468], [4.958, 1.707, 6.385], [1.26, 6.576, 5.685], [10.224, 6.617, 6.25], [4.059, 0.495, 11.509], [2.224, 5.298, 14.699], [5.7, 2.651, 10.393], [6.622, 7.133, 12.705], [5.891, 5.716, 7.353], [1.317, 1.88, 8.653], [0.708, 3.971, 7.157], [6.365, 10.435, 9.68], [2.603, 6.157, 13.366], [0.189, 0.71, 8.812], [9.818, 6.382, 7.821], [3.738, 10.185, 15.69], [0.458, 9.828, 7.978], [9.933, 0.17, 5.686], [6.774, 1.392, 10.305], [9.016, 1.282, 6.402], [8.921, 7.397, 11.536], [6.062, 6.858, 6.179], [10.427, 0.446, 10.357], [9.345, 1.273, 8.023], [4.539, 5.926, 8.245], [3.201, 6.976, 10.022], [2.402, 7.455, 7.714], [6.036, 0.719, 15.055], [9.585, 5.311, 5.512], [0.911, 0.25, 11.656], [2.681, 5.31, 11.977], [4.741, 8.423, 7.766], [2.839, 9.801, 18.6], [0.491, 8.518, 13.489], [5.104, 2.772, 8.868], [4.897, 10.197, 14.539], [5.697, 9.625, 5.689], [1.774, 3.389, 8.222], [0.707, 6.326, 10.651], [5.662, 4.224, 6.754], [4.048, 6.821, 13.655], [3.788, 7.325, 8.521], [7.402, 9.3, 10.049], [4.447, 4.546, 22.152], [7.947, 9.799, 22.17], [6.197, 1.882, 21.055], [7.947, 0.767, 20.778], [4.408, 4.864, 16.802], [6.214, 7.385, 18.88], [6.198, 8.504, 22.539], [4.448, 3.293, 20.567], [7.951, 8.548, 20.585], [9.705, 4.706, 18.747], [0.026, 3.376, 14.306], [6.195, 5.694, 22.585], [6.194, 0.448, 22.591], [6.223, 2.158, 18.912], [4.509, 2.085, 16.97], [2.728, 6.107, 17.193], [4.412, 8.642, 18.499], [6.183, 6.097, 17.124], [6.135, 4.675, 18.652], [4.447, 0.766, 20.77], [8.433, 6.644, 13.626], [0.977, 3.599, 18.581], [4.446, 9.8, 22.167], [0.946, 0.767, 20.771], [0.947, 4.548, 22.158], [7.903, 3.604, 18.466], [4.449, 8.546, 20.584], [6.305, 1.045, 17.047], [7.945, 4.546, 22.156], [1.303, 7.137, 13.229], [2.697, 0.45, 22.588], [0.893, 4.679, 16.794], [9.693, 5.931, 15.145], [9.94, 2.142, 18.721], [2.698, 7.136, 21.064], [9.693, 3.254, 22.531], [9.655, 7.419, 18.923], [9.697, 9.877, 18.64], [4.429, 3.498, 18.417], [1.026, 8.832, 18.443], [9.7, 8.506, 22.541], [7.922, 8.779, 18.406], [7.979, 2.194, 17.005], [0.982, 7.347, 17.012], [7.948, 6.022, 20.772], [9.696, 1.885, 21.059], [6.484, 6.311, 14.984], [9.698, 7.137, 21.066], [2.699, 5.695, 22.585], [2.698, 7.314, 18.92], [8.017, 10.15, 16.782], [7.964, 7.436, 16.962], [2.58, 2.268, 18.892], [2.698, 3.255, 22.523], [0.942, 3.294, 20.573], [9.698, 0.45, 22.592], [2.697, 1.883, 21.054], [7.946, 3.294, 20.57], [4.432, 2.051, 11.304], [9.697, 5.695, 22.585], [0.948, 6.019, 20.771], [9.439, 8.351, 14.013], [0.947, 8.545, 20.584], [9.604, 6.166, 17.268], [0.947, 9.801, 22.166], [6.198, 7.137, 21.064], [6.196, 3.252, 22.524], [9.62, 0.802, 17.171], [5.984, 9.91, 18.221], [2.692, 4.753, 18.67], [4.448, 6.019, 20.767], [2.697, 8.507, 22.538], [7.92, 4.954, 16.963], [1.033, 10.428, 16.996], [1.387, 9.409, 14.411], [7.036, 7.759, 10.973], [4.375, 7.376, 16.919], [9.842, 0.941, 15.107], [3.08, 0.913, 17.804], [9.115, 9.17, 10.751], [0.542, 4.807, 15.039], [8.06, 3.952, 11.371], [2.032, 10.471, 15.542], [8.459, 9.991, 14.853], [1.895, 1.666, 15.011], [3.578, 2.648, 15.382]]}, "structure_after_r2SCAN": {"cell_angstrom": [10.5, 10.5, 28.0], "elements": "Si O O O O O Si Si Si O O Si O O O O Si O Si O O Si Si O O O Si O O Si O O Si Si O Si O Si O O Si Si Si O O O O O Si O O O O O O O O O Si O O O Si O Si O Si O O O Si O Hf Hf Hf O O O O O O O O O O O O Hf Hf Hf O O Hf Hf Hf O Hf Hf O Hf Hf O O O O O Hf O O O Hf Hf O Hf O O O Hf O Hf O O O O O O O O Hf O O O O O O Hf Hf Hf O Hf O O O O O O O Li O O Li Li Al Li Al Li O Li", "tags": "11100010111010010101100000010100011110001100100101010010101101101001010122221122211221111112112221212121112211112111221221111222221221212221112211111111111111", "positions_angstrom": [[9.751, 6.04, 11.154], [9.362, 5.18, 12.498], [4.4, 0.034, 13.059], [1.648, 9.165, 5.786], [3.771, 7.743, 5.408], [7.476, 1.032, 6.049], [0.603, 1.852, 14.226], [8.667, 5.42, 8.462], [5.709, 7.205, 13.899], [0.67, 1.337, 12.687], [6.372, 3.922, 10.992], [5.131, 8.196, 6.195], [0.478, 9.249, 12.026], [7.151, 5.95, 8.342], [3.136, 3.356, 7.351], [5.752, 8.722, 14.45], [9.757, 3.975, 6.44], [9.007, 5.147, 10.008], [4.71, 3.02, 7.323], [5.013, 10.041, 10.452], [2.06, 4.41, 9.482], [0.182, 9.459, 6.402], [2.316, 7.725, 6.104], [6.136, 0.165, 8.071], [9.752, 8.157, 6.065], [8.655, 4.036, 7.628], [6.038, 0.501, 6.512], [2.563, 0.187, 11.191], [9.465, 2.635, 5.635], [2.246, 5.707, 10.464], [4.958, 1.707, 6.385], [1.26, 6.576, 5.685], [10.224, 6.617, 6.25], [4.152, 0.445, 11.493], [2.384, 5.318, 14.687], [5.736, 2.641, 10.374], [6.732, 7.125, 12.658], [5.891, 5.716, 7.353], [1.317, 1.88, 8.653], [0.708, 3.971, 7.157], [6.448, 10.432, 9.661], [2.727, 6.153, 13.331], [0.189, 0.71, 8.812], [9.818, 6.382, 7.821], [3.891, 10.149, 15.676], [0.458, 9.828, 7.978], [9.933, 0.17, 5.686], [6.83, 1.4, 10.272], [9.016, 1.282, 6.402], [9.014, 7.408, 11.534], [6.062, 6.858, 6.179], [10.484, 0.428, 10.362], [9.345, 1.273, 8.023], [4.539, 5.926, 8.245], [3.209, 6.981, 10.024], [2.402, 7.455, 7.714], [6.188, 0.688, 15.002], [9.585, 5.311, 5.512], [1.024, 0.211, 11.613], [2.762, 5.283, 11.959], [4.741, 8.423, 7.766], [3.01, 9.786, 18.562], [0.609, 8.498, 13.465], [5.104, 2.772, 8.868], [5.036, 10.169, 14.509], [5.697, 9.625, 5.689], [1.774, 3.389, 8.222], [0.748, 6.285, 10.658], [5.662, 4.224, 6.754], [4.166, 6.832, 13.594], [3.788, 7.325, 8.521], [7.525, 9.316, 9.994], [4.622, 4.534, 22.094], [8.122, 9.787, 22.113], [6.372, 1.87, 20.998], [8.122, 0.755, 20.72], [4.576, 4.832, 16.753], [6.383, 7.365, 18.827], [6.373, 8.493, 22.482], [4.623, 3.282, 20.51], [8.126, 8.536, 20.527], [9.879, 4.692, 18.707], [0.243, 3.389, 14.197], [6.37, 5.682, 22.527], [6.368, 0.436, 22.534], [6.394, 2.134, 18.857], [4.679, 2.059, 16.921], [2.898, 6.088, 17.131], [4.576, 8.63, 18.444], [6.343, 6.067, 17.089], [6.304, 4.649, 18.602], [4.622, 0.754, 20.712], [8.534, 6.646, 13.629], [1.15, 3.582, 18.526], [4.621, 9.789, 22.109], [1.121, 0.756, 20.713], [1.122, 4.536, 22.1], [8.08, 3.577, 18.407], [4.624, 8.534, 20.526], [6.47, 1.018, 16.997], [8.12, 4.534, 22.098], [1.408, 7.11, 13.199], [2.872, 0.439, 22.53], [1.041, 4.644, 16.741], [9.846, 5.915, 15.102], [10.102, 2.127, 18.665], [2.873, 7.124, 21.007], [9.868, 3.242, 22.473], [9.824, 7.404, 18.865], [9.863, 9.858, 18.59], [4.594, 3.474, 18.359], [1.196, 8.816, 18.389], [9.875, 8.495, 22.483], [8.088, 8.757, 18.342], [8.139, 2.168, 16.952], [1.153, 7.33, 16.961], [8.122, 6.01, 20.714], [9.871, 1.873, 21.002], [6.613, 6.291, 14.936], [9.873, 7.126, 21.008], [2.874, 5.683, 22.528], [2.876, 7.297, 18.863], [8.19, 10.129, 16.724], [8.13, 7.416, 16.901], [2.754, 2.249, 18.84], [2.873, 3.243, 22.465], [1.117, 3.282, 20.516], [9.873, 0.438, 22.534], [2.872, 1.872, 20.996], [8.121, 3.283, 20.513], [4.495, 2.002, 11.29], [9.872, 5.683, 22.528], [1.123, 6.007, 20.714], [9.564, 8.348, 14.005], [1.122, 8.533, 20.526], [9.768, 6.143, 17.224], [1.122, 9.789, 22.109], [6.372, 7.125, 21.006], [6.371, 3.241, 22.467], [9.788, 0.778, 17.124], [6.158, 9.885, 18.173], [2.851, 4.738, 18.61], [4.623, 6.008, 20.709], [2.872, 8.495, 22.48], [8.085, 4.929, 16.917], [1.204, 10.409, 16.948], [1.54, 9.38, 14.365], [7.138, 7.769, 10.937], [4.543, 7.351, 16.869], [10.016, 0.972, 15.064], [3.228, 0.894, 17.735], [9.219, 9.163, 10.742], [0.7, 4.805, 14.993], [8.072, 3.966, 11.393], [2.187, 10.446, 15.485], [8.585, 10.044, 14.773], [2.07, 1.638, 14.954], [3.77, 2.601, 15.308]]}, "run_times": ["melt and quench of 2 cells with the learned potential PET-MAD, 64 runs (158 atoms): 1,994 to 8,509 s each on 4 vCPUs (AMD EPYC, Intel Xeon).", "r²SCAN relaxation, 126 runs (158 atoms): 89 to 1,089 s each on 16 vCPUs (AMD EPYC, Intel Xeon).", "HSE06 single point, 4 runs (158 atoms): 384 to 628 s each on 16 vCPUs (AMD EPYC, Intel Xeon)."]}